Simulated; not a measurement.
{"formula": "Ni2HfSi", "space_group": "P6_3/mmc", "property": "relaxed structure and formation energy", "method": {"name": "r²SCAN", "program": "dft", "known_error": "On alloys and other crystals with few anions or none in our tests, it missed measured formation enthalpies by 0.05 eV per atom and volumes by 1.5% on average. Its competing phases and elements may have used one too. Put on one zero, their energies agreed within 0.13 meV per atom in nine of ten, but about one magnetic run in fifty ended in another state."}, "notes": ["A learned potential took the relaxation's first steps, and DFT finished it. No distortion of lower symmetry was looked for, except any that an order of spins or orbitals brings, so the crystal may be unstable against one.", "The values with spin–orbit coupling rest on a further run, with no atom moved and the spins started along c. All the others leave it out.", "The hull is built from a list of measured and predicted phases of these elements, in the same method. Most of those were relaxed by a learned potential and then loosely by DFT, which in a few left the potential's cell as it was.", "In our tests the cohesive energies of 22 transition metals missed by 0.4 eV per atom on average, and a compound carries its elements' errors in proportion.", "The states at the Fermi level are averaged over about 0.1 eV.", "The formation energy is relative to ferromagnetic fcc Ni, hcp Hf and diamond Si.", "Our list of phases has no other structure of this formula, so none was compared."], "caution": "Some of these results are doubtful; see the notes after them.", "values": {"formation_energy_eV_per_atom": -0.762, "energy_above_hull_meV_per_atom": 44, "cohesive_energy_eV_per_atom": 5.85, "band_gap_eV": 0.0, "states_at_fermi_level_per_eV_per_atom": 0.66, "unenhanced_sommerfeld_coefficient_mJ_per_K2_per_mol_of_atoms": 1.57, "density_g_per_cm3": 9.99, "volume_Å3_per_atom": 13.47, "magnetic_order": "ferromagnetic", "kind_of_order_is_decided_in_this_method": false, "net_moment_μB_per_formula_unit": 0.16, "formation_energy_with_spin_orbit_eV_per_atom": -0.764, "band_gap_with_spin_orbit_eV": 0.0, "states_at_fermi_level_with_spin_orbit_per_eV_per_atom": 0.68, "dimensions_of_bonding": 3, "is_polar": false, "nearest_neighbours_Å": {"Ni–Si": 2.36, "Ni–Hf": 2.64}, "neighbours": {"Ni": "3 Si at 2.36 Å, 4 Ni (3 at 2.62 and 1 at 2.71 Å) and 4 Hf (3 at 2.64 and 1 at 2.67 Å)", "Hf": "8 Ni (6 at 2.64 and 2 at 2.67 Å) and 6 Si at 3.03 Å", "Si": "6 Ni at 2.36 Å and 6 Hf at 3.03 Å"}, "shortest_distances_of_other_pairs_Å": {"Hf–Hf": 3.93, "Si–Si": 3.93}, "lowest_mixture_of_other_formulas": [{"formula": "Hf6Ni16Si7", "space_group": "Fm-3m", "share_of_atoms": 0.604, "formation_energy_eV_per_atom": -0.794, "structure_is_from": "the Materials Project"}, {"formula": "HfNiSi", "space_group": "Pnma", "share_of_atoms": 0.312, "formation_energy_eV_per_atom": -0.912, "structure_is_from": "the Materials Project"}, {"formula": "HfNi3", "space_group": "R-3m", "share_of_atoms": 0.083, "formation_energy_eV_per_atom": -0.498, "structure_is_from": "the Materials Project"}], "energy_above_that_mixture_meV_per_atom": 44}, "structure": {"cell": {"a": 3.933, "c": 8.043}, "sites": [["Ni", "4f", "1/3", "2/3", 0.5814], ["Hf", "2c", "1/3", "2/3", 0.25], ["Si", "2a", 0, 0, 0]], "relaxed_in": "r²SCAN", "before_relaxation": {"source": "a calculated one from the Alexandria database", "space_group": "P6_3/mmc", "cell": {"a": 3.964, "c": 8.089}, "sites": [["Ni", "4f", "1/3", "2/3", 0.5825], ["Hf", "2c", "1/3", "2/3", 0.25], ["Si", "2a", 0, 0, 0]]}}, "notes_on_the_results": {"notes": ["The relaxed crystal is itself among the listed phases, one from Alexandria.", "The magnetic order is undecided, since the lowest states are too close to rank with confidence. DFT often gives a metal weak moments that the real one lacks, so this one's may not be real."]}, "run_times": {"relaxation_and_ground_state": ["The learned potential PET-OMat, first guess at the structure, which DFT may not use (8 atoms): 6 s on 4 vCPUs (AMD EPYC).", "r²SCAN single point, 12 runs: from 5 s (8 atoms, 405 k-points, spin-polarised, light settings) to 59 s (16 atoms, 250 k-points, spin-polarised, light settings) on 4 vCPUs, summing to 3.5 min.", "r²SCAN relaxation (8 atoms, 500 k-points, spin-polarised, 4 steps): 12 s on 4 vCPUs (AMD EPYC 9R45).", "r²SCAN single point with band energies (8 atoms, 1,014 k-points, bands at 185 k-points, spin-polarised): 36 s on 4 vCPUs (Intel Xeon 6975P-C).", "r²SCAN single point with density of states (8 atoms, 256 k-points, 2,048-point k-mesh for the density of states, spin-polarised): 18 s on 4 vCPUs (AMD EPYC 9R45).", "r²SCAN+SOC single point with density of states (8 atoms, 256 k-points, 2,048-point k-mesh for the density of states): 14 s on one H100 GPU.", "Together these used 19 vCPU-minutes and 14 s of an H100."]}}